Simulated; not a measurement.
{"film": "amorphous Ga₂O₃", "defect": "one H in an oxygen vacancy", "method": "Plane-wave PAW DFT in VASP 6.6.1, with the potentials In_d, Ga_d_GW, Zn, O and H, at 450 eV, in a periodic amorphous cell of about 72 metal atoms, made self-consistent at the one k-point (¼, ¼, ¼). Each run begins with a rough one in PBEsol, which in a charged cell gives a BRMIX warning, as it starts from neutral atoms. Every run is a single point at a structure that r²SCAN relaxed in our DFT code, in a cell that a learned potential had quenched. A defect's structure is a minimum from a search about one site. It needn't be the lowest there, nor its charge the stable one. The cell has one defect for about 100 O, and a uniform background cancels any charge. Its O are matched to the perfect film's by the least movement, which also names any vacant site, and a distance from the defect is from the nearest of that site and its H. r²SCAN and LAK are meta-GGAs, and HSE06 is a screened hybrid. A quadrupole coupling, as NMR sees it, is C_Q = eQV_zz/h, where V_zz is the largest principal value in size of the electric field gradient at the nucleus, with the atoms at rest and no spin. η is that tensor's asymmetry, from 0 to 1, and near 1 the sign of C_Q means little. Q is 2.85783 for ²H, −25.58 for ¹⁷O, 772 for ¹¹⁵In, 107 for ⁷¹Ga and 122 for ⁶⁷Zn, in mb (Pyykkö, Mol. Phys. 116, 1328, 2018), the last good to 8%. The cores are frozen, so their polarisation is left out. The atoms described are any H, any hydroxyl's O, the nearest metal to any H on metal and, where electrons are trapped, the nearby metal or pair of metals whose spheres gain most s electrons in r²SCAN. Beside an H, those must also match the metals that hold the electrons in our DFT code. If that leaves no O or no metal, the most changed one is added, which is that within 4 Å whose 1s level the defect moves most, up or down. In, Ga and Zn count as bonded to O within 2.65, 2.35 and 2.5 Å, and to H within 2.45, 2.2 and 2.25, and H to O within 1.3.", "film's_making": "The film is modelled by 8 cubic, periodic and stoichiometric cells of 180 atoms, with no surface and no hydrogen of their own. A learned potential cooled each from a melt, at 10 K/ps from 1,900 to 700 K, at no pressure. r²SCAN relaxed the cells to zero pressure, though a cube keeps a shear stress of about 1 GPa, and aged them: it put a vacancy (neutral, and +2) or a proton at each O, or a hydride beside each metal atom, relaxed, undid that and relaxed again, and kept any form that was over 0.04 eV lower with no O–O or metal–metal bond. A wider search can still find lower ones. A sputtered or ALD film isn't made so, and its structure may differ.", "known_errors": "Against PySCF's r²SCAN with all electrons in 11 small molecules, the gradients at In, Ga and Zn were on average 10 to 12% too small with the usual potentials, and 2 to 4% with semicore ones, which free the next s and p shells. With either they were about 4% too small at O, and 3% too large at H. In four cells of amorphous InGaZnO₄, semicore potentials raised In's by 10%, Ga's by 9% and Zn's by 4%. No value here is corrected for that. In five defects' cells with the usual potentials, a cutoff of 600 eV or four k-points moved an element's in r²SCAN by under 1% on average. No larger cell was tried, and no second code has repeated a film.", "lab_check": "Against seven measured couplings of Zn, Ga and O in crystalline oxides and hydroxides, r²SCAN's median miss was 20%, which misses our bar of 15%, LAK's 20% and HSE06's 18%. r²SCAN's were 20 to 26% too small at three Ga, 43% at the one Zn, and up to 17% too large at three O. With semicore potentials, which we tried afterwards, its median miss was 18%. We found none at In or H, or in a film.", "series": "Quadrupole couplings: single H atoms in oxygen vacancies in amorphous Ga₂O₃", "cell": {"name": "cell 8, site 129", "atoms_with_no_defect": "Ga72 O108", "side_Å": 12.96, "film's_density_g/cm³": 5.26}, "charge": "+1", "hydrogen_is": "H on metal", "metals_about_the_vacant_site_in_the_perfect_film": "Ga3", "atoms_within_4_Å_of_the_defect_or_described_below,_by_their_numbers_in_this_cell,_xyz_in_Å": "the vacant site: -0.11 -0.31 0.21; H 179: 0.00 0.00 0.00; Ga 38: 1.07 1.02 -0.60; Ga 16: -0.03 -1.85 -1.10; O 79: 0.66 -2.34 0.58; Ga 32: -0.09 -1.50 2.07; O 104: -0.72 0.22 2.53; O 151: -1.54 2.11 0.55; O 99: -1.85 -1.47 -1.49; O 140: 1.29 -1.09 -2.09; O 73: 0.44 1.46 -2.31; O 128: 2.78 0.44 -0.60; O 112: 1.27 2.58 0.48; Ga 69: -2.28 1.04 1.91; O 160: -3.19 -0.08 0.81; Ga 43: -3.12 -0.22 -1.06; Ga 0: -0.24 3.11 1.37; O 134: 1.30 -1.25 3.19; O 126: -1.39 -2.73 2.41; Ga 3: 0.76 0.85 3.58; Ga 46: 1.11 0.07 -3.61; Ga 51: 3.19 -1.09 -1.75; O 101: -0.42 -3.53 -1.85; O 171: -3.11 1.44 -1.84; Ga 50: 2.25 -3.40 0.59; O 137: 2.46 1.25 2.85", "nuclei": [{"nucleus": "²H of atom 179", "is": "an H on metal", "neighbours_(and_how_many_O_each_metal_has)": "Ga at 1.59 Å (3 O), Ga at 2.15 Å (4 O); nearest O at 2.50 and 2.64 Å", "C_Q_MHz": {"r²SCAN": 0.069, "LAK": 0.072, "HSE06": 0.07}, "η": {"r²SCAN": 0.19, "LAK": 0.2, "HSE06": 0.2}}, {"nucleus": "¹⁷O of atom 79", "is": "the most changed O within 4 Å", "neighbours_(and_how_many_O_each_metal_has)": "Ga at 1.87 Å (4 O), Ga at 1.88 Å (4 O), Ga at 1.91 Å (4 O)", "from_the_defect_Å": 2.2, "in_the_perfect_film": "Ga at 1.82 Å (4 O), Ga at 1.93 Å (5 O), Ga at 1.95 Å (5 O)", "moved_from_there_Å": 0.35, "in_the_perfect_film_in_r²SCAN": {"C_Q_MHz": 5.56, "η": 0.52}, "C_Q_MHz": {"r²SCAN": 7.09, "LAK": 6.65, "HSE06": 7.29}, "η": {"r²SCAN": 0.24, "LAK": 0.25, "HSE06": 0.23}}, {"nucleus": "⁷¹Ga of atom 38", "is": "the nearest metal to an H on metal", "neighbours": "O at 1.81, 1.87 and 1.90 Å; H at 1.59 Å; nearest metal Ga at 3.12 Å", "from_the_defect_Å": 1.59, "in_the_perfect_film": "O at 1.82, 1.85, 1.87 and 1.89 Å; nearest metal Ga at 3.05 Å", "moved_from_there_Å": 0.13, "in_the_perfect_film_in_r²SCAN": {"C_Q_MHz": 11.9, "η": 0.9}, "C_Q_MHz": {"r²SCAN": -16.6, "LAK": -16.6, "HSE06": -16.9}, "η": {"r²SCAN": 0.85, "LAK": 0.87, "HSE06": 0.84}}], "other_atoms_within_4_Å": {"columns": "the atom (and its neighbours), its distance from the defect in Å, C_Q in MHz in the perfect film in r²SCAN, the same here in r²SCAN, LAK and HSE06, and η here in r²SCAN", "rows": ["Ga 16 (4 O and 1 H, was 5 O) 2.02 -10.9 13.7 13.9 14.1 0.80", "Ga 32 (4 O, was 5 O) 2.20 -7.5 22.3 22.4 22.8 0.61", "O 104 (Ga3) 2.45 5.26 6.04 5.64 6.23 0.20", "O 151 (Ga3) 2.67 4.85 4.57 4.29 4.74 0.68", "O 99 (Ga3) 2.69 5.69 6.26 5.81 6.49 0.49", "O 140 (Ga3) 2.69 6.15 6.07 5.80 6.17 0.56", "O 73 (Ga3) 2.77 5.60 5.63 5.22 5.85 0.44", "O 128 (Ga3) 2.88 4.87 4.72 4.38 4.92 0.76", "O 112 (Ga3) 2.91 4.58 4.45 4.10 4.66 0.51", "Ga 69 (4 O) 3.07 18.5 -18.9 -18.9 -19.9 0.87", "O 160 (Ga3) 3.14 -4.81 -4.72 -4.46 4.92 0.99", "Ga 43 (4 O) 3.27 18.1 16.7 16.7 17.1 0.69", "Ga 0 (4 O) 3.41 20.3 19.8 19.6 20.1 0.79", "O 134 (Ga3) 3.42 5.19 5.02 4.65 5.21 0.47", "O 126 (Ga3) 3.51 6.38 6.08 5.61 6.31 0.33", "Ga 3 (5 O) 3.66 -19.4 18.5 18.8 19.1 0.94", "Ga 46 (5 O) 3.77 29.7 28.9 29.0 29.7 0.86", "Ga 51 (6 O) 3.80 9.0 7.5 7.5 7.8 0.92", "O 101 (Ga3) 3.83 5.86 5.82 5.35 6.07 0.62", "O 171 (Ga3) 3.89 6.48 6.48 6.12 6.63 0.22", "Ga 50 (4 O) 3.90 18.8 -19.8 -19.8 -20.6 0.28", "O 137 (Ga3) 3.96 5.73 5.78 5.35 6.01 0.09"]}, "run_times": ["r²SCAN ground state, with core levels and field gradients, in VASP, 2 runs (180 atoms): 736 to 817 s each on 16 vCPUs (AMD EPYC).", "LAK ground state, with core levels and field gradients, in VASP (180 atoms): 468 s on 16 vCPUs (AMD EPYC).", "HSE06 ground state, with core levels and field gradients, in VASP (180 atoms): 2,654 s on 16 vCPUs (AMD EPYC)."]}